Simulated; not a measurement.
{"formula": "Cr2O3", "space_group": "R-3c", "property": "the band gap as a Kohn–Sham gap plus an explicit derivative discontinuity", "method": {"name": "the GLLB-SC potential, starting from the crystal as relaxed in r²SCAN+U (U = 1 eV on Cr)", "program": "GPAW 26.7.0", "run_in": "GLLB-SC", "in_general": "Kuisma and colleagues' potential (2010) models exact exchange, and jumps when an electron is added. It runs self-consistently on the ground state's structure, in any antiferromagnetic order, without spin–orbit coupling. Against measured gaps (Tran and Blaha's list, 2017), at measured cells, ours err by 0.35 eV without bias for 29 common s–p semiconductors. They average 0.8 eV too high for 19 wide-gap insulators, and 0.9 too low for four copper(I) compounds. GPAW gives the levels and the discontinuity, and our own scripts find the band edges. Any check in JDFTx uses pseudopotentials from an atomic solver of our own, since it can't read GPAW's files.", "caveats": ["GLLB-SC is erratic for antiferromagnets. In our tests Fe₂O₃'s gap lay 2.8 eV over the measured one, and those of MnO, Cr₂O₃, CoO and NiO 0.3 to 1.3 under."]}, "notes": ["GLLB-SC is erratic for antiferromagnets. In our tests Fe₂O₃'s gap lay 2.8 eV over the measured one, and those of MnO, Cr₂O₃, CoO and NiO 0.3 to 1.3 under. Where a second program found a gap too, that differed from GPAW's by up to 0.9 eV."], "structure": {"cell": {"a": 4.966, "c": 13.635}, "sites": [["Cr", "12c", 0, 0, 0.1525], ["O", "18e", 0.3057, 0, 0.25]], "relaxed_in": "r²SCAN+U (U = 1 eV on Cr)", "starting_structure": "a measured one from the Crystallography Open Database"}, "values": {"band_gap_in_GLLB-SC_in_eV": 2.67, "excess_of_the_least_direct_gap_over_the_band_gap_in_GLLB-SC_in_eV": 0.07}, "notes_on_the_results": {"notes": ["Band gap in GLLB-SC, by GPAW, on the structure and in the magnetic order that r²SCAN+U gave: 2.67 eV, indirect, from a point near k = (0.17, 0.17, 0) to the zone-boundary point k = (0, 0.5, 1). The least direct gap is 2.74 eV, at the zone-boundary point k = (0, 0.5, 1). Here k is in the reciprocal axes of the conventional cell.", "The Kohn–Sham levels lie 2.04 eV apart, and the derivative discontinuity raises the empty ones by 0.63 eV.", "Band gap in r²SCAN+U itself, by our DFT code in the ground state: 3.03 eV, indirect, from a point near k = (0.2, 0.2, 0) to a point near k = (0, 0.37, 0.67).", "Moments within atomic spheres in GLLB-SC: Cr 3.22 μB (r²SCAN+U has 2.40)."]}, "run_times": {"this_calculation": ["GPAW, GLLB-SC ground state and band-edge search (10 atoms, 98 k-points, spin-polarised): 4.3 min on 16 vCPUs (AMD EPYC)."]}}